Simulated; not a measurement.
{"formula": "La3YV4O16", "space_group": "C222", "property": "lattice thermal conductivity", "of": {"temperature_K": 600}, "method": {"name": "the phonons' Boltzmann equation with three-phonon, four-phonon and isotope scattering, and wave-like tunnelling between branches, on forces from r²SCAN", "program": "The DFT code, phono3py 4.13 and FourPhonon 1.3, with our own scripts for the force constants", "known_error": "In our test of r²SCAN near 300 K on 7 crystals with such strongly damped phonons, it was typically a factor of 1.4 from the measured value, and mostly too low."}, "notes": ["La and Y are ordered here on sites with like surroundings, over which a real sample may mix them at random. The conductivity is the ordered model's. Scattering by disorder is left out, so the disordered alloy's may be several times lower, above all where it mixes unlike masses.", "The conductivity is a mean over directions, for the perfect lattice as it is at 0 K, whether or not that survives to this temperature.", "The force constants were fitted to the forces in 70 randomly displaced supercells, with Born charges found by perturbation theory with r²SCAN.", "The strongest bonds set the cubic forces' share, which says little of a loosely held atom.", "The carriers' medians are weighted by the heat that each mode carries, and that of the free path needn't be the product of the other two. These medians follow whichever modes still carry the heat, so more scattering can raise them.", "Branches are counted from the lowest at each wavevector.", "The phonons' mesh has 350 wavevectors, and a listed mode's share of the heat is that of all its equivalent wavevectors together. The modes nearest Γ also stand for the longer waves that the mesh misses, so their shares, and those of the lowest frequencies, depend on the mesh. The four-phonon rates are sampled at random, so the lifetime and share of a mode that is scattered mostly that way can be far off.", "Tunnelling between branches is in the conductivity, and is left out of the shares of the heat and of the medians.", "An element's sites are numbered in the order in which the structure lists them.", "Wavevectors q are in the reciprocal axes of the conventional cell. After ≡ comes the shortest equivalent one.", "The remaining notes are on the crystal's structure and ground state.", "In our tests on thirteen oxides of pentavalent V, the gap in r²SCAN was from 13% narrower than the measured one to 30% wider, and more often wider."], "caution": "Some of these results are doubtful; see the notes after them.", "structure": {"cell": {"a": 6.484, "b": 10.388, "c": 10.491}, "sites": [["La", "2a", 0, 0, 0], ["La", "4k", 0.25, 0.25, 0.2551], ["Y", "2c", 0.5, 0, 0.5], ["V", "2b", 0, 0.5, 0], ["V", "2d", 0, 0, 0.5], ["V", "4k", 0.25, 0.25, 0.7393], ["O", "8l", 0.085, 0.1609, 0.8305], ["O", "8l", 0.0845, 0.3429, 0.6507], ["O", "8l", 0.1677, 0.4101, 0.0885], ["O", "8l", 0.1732, 0.0874, 0.4128]], "relaxed_in": "r²SCAN", "starting_structure": "a guess, made by putting other elements into another crystal's structure, and relaxing or resizing it with learned potentials"}, "values": {"conductivity_W_per_m_K": 2.9, "conductivity_by_axis_W_per_m_K": {"a": 3.3, "b": 2.7, "c": 2.6}, "isotopically_pure_conductivity_W_per_m_K": 2.9, "conductivity_in_100_nm_grains_W_per_m_K": 2.5, "conductivity_by_axis_within_one_100_nm_grain_W_per_m_K": {"a": 2.9, "b": 2.3, "c": 2.2}, "frequency_below_which_heat_is_carried_in_100_nm_grains_cm-1": {"50%": 65, "90%": 268}, "percent_of_heat_by_the_lowest_three_branches_in_100_nm_grains": 69, "lattice_thermal_diffusivity_mm2_per_s": 1.1, "isochoric_heat_capacity_MJ_per_m3_K": 2.57, "heat_carriers": {"median_free_path_nm": 14, "median_speed_km_per_s": 3.4, "median_lifetime_ps": 3.4, "percent_of_heat_capacity_that_carries_half_the_heat": 0.92}, "frequency_below_which_heat_is_carried_cm-1": {"50%": 60, "90%": 173}, "percent_of_heat_by_frequency_cm-1": {"0 to 50": 40, "50 to 100": 42, "100 to 150": 5, "150 to 200": 4, "200 to 250": 0, "250 to 300": 1, "300 to 350": 1, "350 to 400": 1, "400 to 450": 1, "over 450": 5}, "percent_of_heat_by_branch": {"1": 29, "2": 26, "3": 20, "4": 5, "5": 2, "6": 1, "7 to 72": 18}, "modes_that_carry_the_most_heat": [{"branch": 3, "at": "q = (1/7, 1/5, 0)", "equivalent_wavevectors": 4, "frequency_cm-1": 65, "speed_km_per_s": 7.1, "lifetime_ps": 4.7, "percent_of_heat": 2.3}, {"branch": 3, "at": "q = (1/7, 1/5, 1/5)", "equivalent_wavevectors": 8, "frequency_cm-1": 75, "speed_km_per_s": 6.0, "lifetime_ps": 3.4, "percent_of_heat": 2.1}, {"branch": 1, "at": "q = (0, 0, 1/5)", "equivalent_wavevectors": 2, "frequency_cm-1": 18, "speed_km_per_s": 2.9, "lifetime_ps": 45, "percent_of_heat": 1.9}, {"branch": 3, "at": "q = (0, 0, 1/5)", "equivalent_wavevectors": 2, "frequency_cm-1": 34, "speed_km_per_s": 5.3, "lifetime_ps": 13, "percent_of_heat": 1.8}, {"branch": 1, "at": "q = (1/7, 1/5, 1/5)", "equivalent_wavevectors": 8, "frequency_cm-1": 24, "speed_km_per_s": 2.5, "lifetime_ps": 17, "percent_of_heat": 1.8}, {"branch": 1, "at": "q = (1/7, 1/5, 2/5)", "equivalent_wavevectors": 8, "frequency_cm-1": 38, "speed_km_per_s": 4.3, "lifetime_ps": 6.9, "percent_of_heat": 1.8}, {"branch": 3, "at": "q = (0, 1/5, 0)", "equivalent_wavevectors": 2, "frequency_cm-1": 35, "speed_km_per_s": 5.3, "lifetime_ps": 13, "percent_of_heat": 1.8}, {"branch": 1, "at": "q = (0, 2/5, 1/5)", "equivalent_wavevectors": 4, "frequency_cm-1": 35, "speed_km_per_s": 5.5, "lifetime_ps": 8.1, "percent_of_heat": 1.8}], "heat_capacity_weighted_anharmonic_linewidth_percent_of_frequency": 5.4, "cubic_forces_at_classical_thermal_displacements_percent_of_harmonic": 19, "four_phonon_percent_of_heat_carrying_phonons_scattering": 16, "tunnelling_percent_of_conductivity": 23}, "ground_state": {"method": "r²SCAN", "program": "dft", "energy_above_hull_meV_per_atom": 8, "magnetic_order": "none"}, "notes_on_the_results": {"notes": ["The conductivity would be 20% higher without four-phonon scattering, and 1% higher in the relaxation-time approximation.", "Our own correction for the longest sound waves, which phono3py's mesh samples poorly, gives 9% of the conductivity.", "The grains' walls are taken to scatter every phonon. The conductivity in grains includes 0.66 W/(m K) of tunnelling, which was calculated again with the walls' scattering added to the modes' widths. The values by axis within one grain include tunnelling.", "Tunnelling isn't calculated again for the mean values without four-phonon scattering and with one isotope of each element, but is held at 0.66 W/(m K).", "By the fitted force constants, the lowest optical mode at Γ is 79 cm⁻¹, moving the atoms mostly along a, with 60% of its kinetic energy on La (60% on La2), 20% on O and 19% on V (14% on V3); and the lowest mode of the waves that double the cell, at the zone-boundary point q = (1, 0, 0) ≡ (0, 1, 0), is 34 cm⁻¹, with 48% of its kinetic energy on La (34% on La2 and 15% on La1), 23% on O and 20% on V. Under 40 cm⁻¹ the fit can be off by tens of cm⁻¹, and can hide a weak instability. A mode can be low because its atoms are heavy, so these shares needn't show which atom is held most loosely.", "At 600 K its phonons are strongly damped. Heat then also shifts their frequencies, which is left out, and can change the value by a third or more.", "A separate calculation of its harmonic spectrum, by frozen waves, found no imaginary mode at its own wavevectors."]}, "run_times": {"this_property": ["Drawing of randomly displaced supercells: 2 s on 4 vCPUs (AMD EPYC).", "r²SCAN single point, 68 runs: from 6 s (72 atoms, 4 k-points) to 59 s (120 atoms, 4 k-points) on 16 vCPUs, summing to 24 min.", "r²SCAN single point, 6 runs: from 8 s to 12 s (both of those: 72 atoms, 2 k-points) on 4 vCPUs (AMD EPYC), summing to 60 s.", "r²SCAN DFPT permittivity and Born charges with their ground state (24 atoms, 32 k-points, further k-points of its own for the field's response): 39 s on 16 vCPUs (Intel Xeon).", "phono3py and FourPhonon, phonon Boltzmann transport with three-phonon scattering and randomly sampled four-phonon processes, after a fit of force constants to given forces (24 atoms, 350 three-phonon q-points): 8.9 min on 16 vCPUs (Intel Xeon).", "Together these used 9.1 vCPU-hours."]}}